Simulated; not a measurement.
{"formula": "In2S3", "space_group": "R-3c", "property": "point defect", "of": {"defect": "interstitial In"}, "method": {"name": "DD-RSH-CAM supercell at one k-point, with the atoms held where r²SCAN left them after a search in PBEsol, and corrected for its size", "program": "VASP 6.6.1, with our DFT code for the band gap and the permittivities, and pydefect 0.10.1 for the correction", "known_error": "This sort of defect wasn't checked systematically, but donors' levels deeper than 0.1 eV were 0.4 eV from measured ones on average, and anion vacancies' 0.2 eV."}, "notes": ["Charges from +3 to +1 were calculated, in a supercell of 50 atoms whose images lie 9.6 Å apart. There, at one mean-value k-point, away from Γ, VASP relaxed seven defect structures with PBEsol, and then, with r²SCAN, the best at each charge that the defect held. A relaxation stops, often at its first step in the second functional, once it is predicted to gain under 4 meV more in the first or 8 meV in the second, and that gain is counted. One that runs out of steps may have up to 50 meV left. The size correction (after Kumagai and Oba) uses a static permittivity of 17 to 22 by axis.", "Only the nearest neighbours are listed, so longer bonds may be left out.", "A shallow level's depth isn't the hybrid's own, since the model takes its mass and permittivity from the study in r²SCAN.", "The remaining notes are on the crystal's structure and ground state.", "The measured crystal that matches it was made under high pressure, and may be only metastable at normal pressure.", "A real form can lie above another if it is made at high pressure or temperature. DFT can also misrank two forms, as r²SCAN puts rutile above anatase, and hcp Co above bcc."], "caution": "Some of these results are doubtful; see the notes after them.", "structure": {"cell": {"a": 6.6, "c": 17.729}, "sites": [["In", "12c", 0, 0, 0.1456], ["S", "18e", 0.2996, 0, 0.25]], "relaxed_in": "r²SCAN", "starting_structure": "a measured one from the Crystallography Open Database"}, "values": {"host_band_gap_eV": 1.57, "stable_charges": [3, 2, 1, 0], "further_charges_may_be_stable": true, "transition_levels": [{"charges": "+3/+2", "above_valence_band_eV": 1.53, "below_conduction_band_eV": 0.04, "kind": "shallow donor"}, {"charges": "+2/+1", "above_valence_band_eV": 1.55, "below_conduction_band_eV": 0.02, "kind": "shallow donor"}, {"charges": "+1/0", "above_valence_band_eV": 1.57, "below_conduction_band_eV": 0.0, "kind": "shallow donor"}]}, "ground_state": {"method": "r²SCAN", "program": "our DFT code", "energy_above_hull_meV_per_atom": 21, "magnetic_order": "none"}, "notes_on_the_results": {"notes": ["VASP then ran DD-RSH-CAM on two of the defect's structures and on the perfect cell, with the atoms held. Those are the states that were stable in r²SCAN or might become so, and the hybrid hasn't tested any other charge. The valence-band top is the perfect cell's highest level, moved by r²SCAN's step from its k-point to the true top, and the gap of 1.6 eV is DD-RSH-CAM's by our DFT code. DD-RSH-CAM's share of exact exchange falls from 100% at short range to 13% at long range, which is the inverse of the crystal's electronic permittivity, and is half way between at 0.4 Å.", "As the Fermi level rises through the gap, the defect's charge goes from +3 to +2, then +1, then 0. (+3/+2) is shallow: no deeper state of its electron was found, and a hydrogen-like model with a calculated band mass of 0.12 free-electron masses binds it by roughly 0.041 eV. (+2/+1) is shallow: no deeper state of its electron was found, and a hydrogen-like model with a calculated band mass of 0.12 free-electron masses binds it by roughly 0.018 eV. (+1/0) is shallow: no supercell had that charge, and a hydrogen-like model with a calculated band mass of 0.12 free-electron masses binds it by under 0.01 eV. No negative state was found to be stable in the gap.", "Counting from the valence-band top, the study from r²SCAN's energies, in HSE06's gap of 1.4 eV, has (+3/+2) shallow, about 0.041 eV from the conduction-band bottom by a hydrogen-like model; (+2/+1) shallow, about 0.018 eV from the conduction-band bottom by a hydrogen-like model; (+1/0) shallow, under 0.01 eV from the conduction-band bottom by a hydrogen-like model.", "At a charge of +3, it has 6 S at 2.64 Å and 2 In at 3.09 Å.", "No run was made at a charge of 0, so a deeper state there isn't ruled out. No run was made at a negative charge, since the search stops where PBEsol shows no level of the defect's own for more electrons, so such a state isn't ruled out.", "The remaining notes are on the crystal's structure and ground state.", "The crystal lies 21 meV per atom above another structure of this formula, a measured one (COD 4000813) in space group I4_1/amd.", "At its size, the gap in r²SCAN is typically 20 to 40% too narrow, by our tests, and can be under half the real one."]}, "run_times": {"this_property": ["Our DFT code, r²SCAN DFPT permittivity and Born charges with their ground state (10 atoms, 100 k-points, 8×8×8 k-mesh for the density and further k-points of its own for the field's response): 31 s on 16 vCPUs (AMD EPYC).", "Our DFT code, RPA@r²SCAN dielectric matrix at one q-point with its ground state (10 atoms, 4 k-points, 930 empty bands, 150 eV screening cutoff): 15 s on 16 vCPUs (AMD EPYC).", "Our DFT code, DD-RSH-CAM single point (10 atoms, 4×4×4 k-mesh): 32 s on 16 vCPUs (AMD EPYC).", "Our DFT code, DD-RSH-CAM's screened stand-in single point with band energies (10 atoms, 4×4×4 k-mesh, bands at 2 k-points): 51 s on 16 vCPUs (AMD EPYC).", "Our DFT code, r²SCAN single point (10 atoms, 50 k-points): 3 s on 4 vCPUs (AMD EPYC 9R45).", "Our DFT code, HSE06 single point with band energies (10 atoms, 4×4×4 k-mesh, bands at 2 k-points): 26 s on 16 vCPUs (AMD EPYC).", "Our DFT code, r²SCAN single point with band energies (10 atoms, 108 k-points, bands at 4 k-points): 4 s on 4 vCPUs (AMD EPYC 9R45).", "Our DFT code, r²SCAN DFPT Γ-point phonons, permittivity and Born charges with their ground state (10 atoms, 100 k-points, 8×8×8 k-mesh for the density and further k-points of its own for the field's response): 2.5 min on 4 vCPUs (Intel Xeon 6975P-C).", "pydefect, finite-size charge corrections, 12 runs: 1 to 2 s each on 4 vCPUs, summing to 21 s.", "Its runs, timed or not, include those on the perfect crystal, and the semilocal search for the defect's structures."]}}